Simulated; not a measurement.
{"formula": "Hg3AsS4Br", "space_group": "P6_3mc", "property": "relaxed structure and ground state", "method": {"name": "optB86b-vdW", "program": "VASP 6.6.1", "in_general": "The crystal is relaxed with density functional theory in VASP, a plane-wave PAW code, using optB86b-vdW, a nonlocal van der Waals functional, with spin. DFT starts from a learned potential's guess (PET-MAD or PET-OMat) where that lies near the starting structure, and from the starting structure too where the guess goes far. A few collinear magnetic orders are tried wherever a moment survives, and the relaxation keeps the starting symmetry unless such an order lowers it. All this is at 0 K, for perfectly ordered crystals, without zero-point energy, spin–orbit coupling or a Hubbard U. VASP gives the energies, forces and stresses, and our own optimiser moves the atoms and the cell, with the stress corrected for the finite cutoff."}, "values": {"volume_Å3_per_atom": 25.17, "density_g_per_cm3": 6.49, "formation_energy_eV_per_atom": -0.22, "band_gap_eV": 1.36, "least_direct_gap_eV": 1.61, "magnetic_order": "none"}, "structure": {"cell": {"a": 7.516, "c": 9.261}, "sites": [["Hg", "6c", 0.4957, 0.5043, 0], ["As", "2a", 0, 0, 0.0169], ["S", "2b", "1/3", "2/3", 0.1416], ["S", "6c", 0.1486, 0.8514, 0.3818], ["Br", "2b", "1/3", "2/3", 0.722]], "relaxed_in": "optB86b-vdW", "starting_structure": "a measured one from the Crystallography Open Database", "before_relaxation": {"space_group": "P6_3mc", "cell": {"a": 7.43, "c": 9.364}, "sites": [["Hg", "6c", 0.4954, 0.5046, 0], ["As", "2a", 0, 0, 0.018], ["S", "2b", "1/3", "2/3", 0.137], ["S", "6c", 0.1488, 0.8512, 0.3852], ["Br", "2b", "1/3", "2/3", 0.7216]]}}, "measured": ["Measured at an unlisted temperature: a = 7.430 Å and c = 9.364 Å (Inorganic Chemistry, 2000; COD 4321634). The relaxed volume is 1.2% larger. In the measured cell, the relaxed fractional coordinates put every atom within 0.05 Å of its measured place."], "notes_on_the_results": {"notes": ["Relaxed Hg₃AsS₄Br: space group P6_3mc, 18 atoms in the primitive cell, 25.17 Å³ per atom, 6.49 g/cm³", "Neighbours: Hg has 3 S (1 at 2.49 and 2 at 2.57 Å) and 2 Br at 3.03 and 3.33 Å. As has 3 S at 2.30 Å [AsS₃ trigonal pyramid]. S1 has 3 Hg at 2.49 Å. S2 has 1 As at 2.30 Å and 2 Hg at 2.57 Å. Br has 6 Hg (3 at 3.03 and 3 at 3.33 Å). The shortest Hg–Hg distance is 3.66 Å.", "Formation energy: −0.220 eV per atom, from β-Hg (space group I4/mmm; optB86b-vdW puts this form 20 meV per atom lower than α-Hg), grey As (space group R-3m), orthorhombic S₈ (space group Fddd) and solid Br₂ (space group Cmce).", "Magnetism: no moments survive from a start with parallel spins.", "Band gap (optB86b-vdW): 1.36 eV, indirect, from a point near k = (0.21, 0.21, 0) to a point near k = (0, 0, 0.25). The least direct gap is 1.61 eV, at Γ. Here k is in the reciprocal axes of the conventional cell."]}, "run_times": {"this_calculation": ["The learned potential PET-MAD, first guess at the structure, which DFT may not use (18 atoms): 10 s on 4 vCPUs (AMD EPYC).", "VASP, optB86b-vdW single point (18 atoms, 18 k-points, spin-polarised, light settings): 1.8 min on 32 vCPUs (Intel Xeon).", "The learned potential PET-OMat, finite-difference Hessian to precondition DFT's relaxation, 2 runs (18 atoms): 12 to 13 s each on 4 vCPUs (AMD EPYC).", "VASP, optB86b-vdW relaxation, 2 runs (18 atoms): 3.7 min (4×4×4 k-mesh, 3 steps) and 4.6 min (18 k-points, 5 steps) on 32 vCPUs (Intel Xeon).", "VASP, optB86b-vdW single point with band energies (18 atoms, 3×3×3 k-mesh, bands at 72 k-points): 5.4 min on 32 vCPUs (Intel Xeon).", "Together these used 8.3 vCPU-hours."]}}